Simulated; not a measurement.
{"formula": "Zr5Si3", "space_group": "I4/mcm", "property": "orbital make-up of the electronic states", "method": {"name": "r²SCAN, with Löwdin's projections of the states", "program": "our DFT code", "known_error": "In our tests on 61 crystals, our DFT code and VASP agreed within 0.05 eV on a centre and 1 point on a share nine times in ten, but another choice of orbitals often changes a share by 10 to 60% of itself, and typically moves a centre by 0.1 eV, or by 0.3 for an early metal's d and 0.7 for a metal's p."}, "notes": ["Our DFT code projects the states on free atoms' orbitals, made orthogonal by Löwdin's method, and our own script averages over energy, so counts and shares are approximate.", "A shell's centre is the mean energy of the middle 80% of its filled states, over all its element's atoms, and its marks are the means around their 10% and 90% points. Its count includes its share of the bonds, so a formally empty shell has one too.", "Energies are from the Fermi level, and states are counted down to −17 eV. A shell may have gaps between its marks, so its centre is a mean and needn't be a level. Weight in a distant band can pull a mark far out, and the centre too.", "Densities of states are of both spins, and are converged to about 5%, except beside narrow peaks and in dips. Those at the Fermi level are averaged over about 0.1 eV, so beside a steep edge they take in its tail.", "The rest of the states lies in shells that aren't named, such as most elements' outer s, or in no orbital, as between the atoms. Most metals' empty p shells aren't projected on, so their neighbours' counts and shares take in part of that weight."], "caution": "The crystal's structure or ground state is in some doubt; see the notes after the results.", "structure": {"cell": {"a": 10.666, "c": 5.342}, "sites": [["Zr", "4b", 0, 0.5, 0.25], ["Zr", "16k", 0.0809, 0.2139, 0], ["Si", "4a", 0, 0, 0.25], ["Si", "8h", 0.1601, 0.6601, 0]], "relaxed_in": "r²SCAN", "starting_structure": "a calculated one from the Alexandria database"}, "values": {"filled_shells": {"Zr 4d": {"electrons_per_atom": 3.1, "centre_eV": -1.75, "lower_mark_eV": -5.2, "upper_mark_eV": -0.3}, "Si 3p": {"electrons_per_atom": 3.0, "centre_eV": -2.77, "lower_mark_eV": -4.7, "upper_mark_eV": -1.3}}, "states_at_the_fermi_level_per_eV_per_atom": 0.49, "mean_states_per_eV_per_atom_in_ranges_from_the_fermi_level": {"−1.5 to 0 eV": 0.75, "−0.3 to 0 eV": 0.77, "0 to 0.3 eV": 0.46, "0 to 1.5 eV": 0.58}, "shares_at_the_fermi_level_percent": {"Zr 4d": 83, "Si 3p": 9, "the rest": 9}, "states_at_the_fermi_level_per_eV_per_atom_of_its_element": {"Zr 4d": 0.65, "Si 3p": 0.12}}, "ground_state": {"method": "r²SCAN", "program": "our DFT code", "energy_above_hull_meV_per_atom": 68, "magnetic_order": "none"}, "notes_on_the_results": {"notes": ["Within 1.5 eV of the Fermi level the density of states, per eV and atom and averaged over about 0.1 eV, is highest (1.19) at −0.40 eV. It stays above half of that from −0.78 to −0.08 eV. Within 1.5 eV of the Fermi level it is lowest (0.31) at −1.40 eV.", "The remaining notes are on the crystal's structure and ground state.", "Another structure of this formula, a measured one (COD 1540890) in space group P6_3/mcm, lies 46 meV per atom below the crystal."]}, "run_times": {"this_property": ["Our DFT code, r²SCAN single point with density of states (16 atoms, 8×8×8 k-mesh, 14×14×14 k-mesh for the density of states): 42 s on 16 vCPUs (AMD EPYC)."]}}